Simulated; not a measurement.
{"formula": "Zn12InAl6", "space_group": "R-3m", "property": "Bader charges", "method": {"name": "r²SCAN, with Bader's analysis of the density", "program": "our DFT code", "known_error": "In our tests on over 100 crystals, our DFT code's and VASP's mean charges of an element differed by 0.01 e in the median, and by about 0.3 e at most, in perchlorates, where our DFT code's match a calculation with all the electrons."}, "notes": ["Sites are numbered by element in the order of the structure's list, and are given only where an element's atoms differ by 0.05 e or more.", "A Bader charge is not an oxidation state: in a salt it's usually smaller, and in an alloy it also counts how the atoms share the space.", "Our own script averages the atoms' charges, and gives any maximum of the density on a bond between two like atoms of a non-metal or metalloid to those atoms.", "Electrons between the atoms, as in an electride, count as an atom's unless the density has a maximum there."], "structure": {"cell": {"a": 11.415, "c": 8.579}, "sites": [["Zn", "18f", 0.3903, 0, 0], ["Zn", "18h", 0.0812, 0.9188, 0.7681], ["In", "3b", 0, 0, 0.5], ["Al", "18h", 0.1315, 0.8685, 0.063]], "relaxed_in": "r²SCAN", "starting_structure": "a calculated one from the Alexandria database"}, "values": {"mean_charges_e": {"Zn": -0.4, "In": 0.25, "Al": 0.75}, "charges_of_unlike_sites_e": {"Zn1": -0.44, "Zn2": -0.36}, "mean_basin_volumes_Å3": {"Zn": 18.2, "In": 24.2, "Al": 13.4}}, "ground_state": {"method": "r²SCAN", "program": "our DFT code", "energy_above_hull_meV_per_atom": 107, "magnetic_order": "none"}, "run_times": {"this_property": ["Our DFT code, r²SCAN single point with Bader charges (19 atoms, 7×7×7 k-mesh): 19 s on 16 vCPUs (Intel Xeon)."]}}